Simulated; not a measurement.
{"formula": "K2Fe4Cm2O11", "space_group": "Cmmm", "property": "magnetic ground state among collinear orders", "method": {"name": "r²SCAN+U (U = 2.5 eV on Fe)", "program": "dft", "known_error": "On oxides and halides with a U in our tests, it told rightly whether a magnet has a net moment or is an antiferromagnet in 158 of 184, missed measured ordered moments by 0.3 μB on average, and gave an order to 10 of 11 that really have none."}, "notes": ["The moments are spins alone, and a site's is that within a sphere whose radius is about 0.4 of its atom's shortest bond.", "A label such as Fe1 counts that element's sites, in the structure's order.", "The values with spin–orbit coupling rest on a further run, with no atom moved and the spins started along c. All the others leave it out.", "Nearly all the compounds of Cm from which the hull is built are copies of like elements' compounds, so a missing competing phase is likelier than usual."], "caution": "Some of these results are doubtful; see the notes after them.", "structure": {"cell": {"a": 7.832, "b": 15.354, "c": 3.833}, "sites": [["K", "4e", 0.25, 0.25, 0], ["Fe", "4j", 0, 0.1294, 0.5], ["Fe", "4j", 0, 0.3714, 0.5], ["Cm", "4g", 0.2674, 0, 0], ["O", "2c", 0.5, 0, 0.5], ["O", "4i", 0, 0.0927, 0], ["O", "4i", 0, 0.3867, 0], ["O", "4j", 0, 0.2503, 0.5], ["O", "8q", 0.2366, 0.1017, 0.5]], "relaxed_in": "r²SCAN+U (U = 2.5 eV on Fe)", "starting_structure": "a guess, made by putting other elements into another crystal's structure, with its cell estimated from like compounds, by learned potentials and a fit to DFT's volumes"}, "values": {"magnetic_order": "antiferromagnetic", "kind_of_order_is_decided_in_this_method": false, "net_moment_μB_per_formula_unit": 0.0, "site_moments_μB": {"Fe1": [3.59, -3.59], "Fe2": [3.67, -3.67], "Cm": [6.45, -6.45], "O2": [0.11, -0.11], "O3": [0.12, -0.12], "O4": [0.04, -0.04], "O5": [0.13, -0.13]}, "with_spin_orbit": {"sizes_of_spin_moments_μB": {"Fe": 3.63, "Cm": 6.24}}, "without_it_on_the_same_k_points": {"sizes_of_spin_moments_μB": {"Fe": 3.63, "Cm": 6.45}}, "list_of_orders": [{"order": "the ground state's order (spins opposed in all of the Cm–Fe2 pairs at 3.30 Å, all of the Cm–Fe1 pairs at 3.47 Å, all of the Fe1–Fe2 pairs at 3.75 Å, none of the Fe1–Fe1 pairs at 3.83 Å and none of the Fe2–Fe2 pairs at 3.83 Å)", "energy_meV_per_magnetic_atom": -73}, {"order": "spins opposed in all of the Cm–Fe2 pairs at 3.30 Å, half of the Cm–Fe1 pairs at 3.47 Å, all of the Fe1–Fe2 pairs at 3.75 Å, none of the Fe1–Fe1 pairs at 3.83 Å and none of the Fe2–Fe2 pairs at 3.83 Å", "energy_meV_per_magnetic_atom": -72}, {"order": "spins opposed in all of the Cm–Fe2 pairs at 3.30 Å, none of the Cm–Fe1 pairs at 3.47 Å, all of the Fe1–Fe2 pairs at 3.75 Å, none of the Fe1–Fe1 pairs at 3.83 Å and none of the Fe2–Fe2 pairs at 3.83 Å", "energy_meV_per_magnetic_atom": -60}, {"order": "spins opposed in half of the Cm–Fe2 pairs at 3.30 Å, half of the Cm–Fe1 pairs at 3.47 Å, all of the Fe1–Fe2 pairs at 3.75 Å, all of the Fe1–Fe1 pairs at 3.83 Å and all of the Fe2–Fe2 pairs at 3.83 Å", "energy_meV_per_magnetic_atom": -27}, {"order": "Cm opposed to Fe (spins opposed in all of the Cm–Fe2 pairs at 3.30 Å, all of the Cm–Fe1 pairs at 3.47 Å, none of the Fe1–Fe2 pairs at 3.75 Å, none of the Fe1–Fe1 pairs at 3.83 Å and none of the Fe2–Fe2 pairs at 3.83 Å)", "energy_meV_per_magnetic_atom": -18.2}, {"order": "parallel spins", "energy_meV_per_magnetic_atom": 0}]}, "ground_state": {"method": "r²SCAN+U", "program": "dft", "energy_above_hull_meV_per_atom": 29}, "notes_on_the_results": {"notes": ["By their coarse meshes of k-points, the list's energies can be several meV off.", "The magnetic order is undecided, since the lowest states are too close to rank with confidence. One of them has a net moment of 13.1 μB per formula unit, and the values are for another. Spins are opposed in all of the Cm–Fe2 pairs at 3.30 Å and in all of the Cm–Fe1 pairs at 3.47 Å. The spins form alternating (010) layers, 2.0 to 3.7 Å apart. The pairs that O bridges at over 140° are Fe–O–Fe at 3.72 Å (180°), all opposed; Fe–O–Fe at 3.83 to 3.95 Å (147 to 180°), all parallel; and Cm–O–Cm at 5.29 Å (180°), all parallel.", "This is the lowest state found from 44 collinear starts. The list's distances and energies, per Fe or Cm atom, are from rougher runs with fewer k-points, on the structure relaxed from parallel spins. With the two compared states relaxed and with the full k-points, this state lies 76 meV per Fe or Cm atom below parallel spins. The list leaves out further states, from −60 up.", "The electrons with a U may settle in several states, and this is the lowest that a search found in this cell.", "The crystal comes out as a metal with its U, which suits insulators: a U favours moments, and an order of charges or orbitals that would open a gap can be missed."]}}